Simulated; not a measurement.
{"formula": "C5H5BO4", "space_group": "P2_1/c", "property": "spin–orbit splittings at the band edges", "method": {"name": "r²SCAN with spin–orbit coupling", "program": "dft", "known_error": "In our tests on 11 semiconductors with no atom heavier than tellurium, r²SCAN's split-off energies were typically 5% under the measured ones (in Carrier and Wei, arXiv:cond-mat/0403409), while its gaps are usually too narrow, and its spin splittings have had only one test against measurement (Sakano et al., arXiv:1205.3005)."}, "notes": ["The bands, and so the gap, were made self-consistent with spin–orbit coupling, with no atom moved.", "The crystal has an inversion, which with time reversal keeps every level twofold, so no band's spins are split.", "Coordinates of k are in the reciprocal axes of the conventional cell.", "The remaining notes are on the crystal's structure and ground state.", "In a crystal of molecules, the gap in r²SCAN+rVV10 was typically 35 to 45% narrower than by G₀W₀ in our tests."], "values": {"r²SCAN_gap_without_the_coupling_eV": 2.69, "r²SCAN_gap_with_the_coupling_eV": 2.69, "valence_top_at": "Γ", "conduction_bottom_at": "near k = (0.5, 0.33, 0)", "valence_spin_splitting_meV": 0, "valence_spin_splitting_coefficient_α_eV_Å": 0, "conduction_spin_splitting_meV": 0, "conduction_spin_splitting_coefficient_α_eV_Å": 0}, "structure": {"cell": {"a": 3.566, "b": 14.152, "c": 11.149, "beta": 96.02}, "sites": [["C", "4e", 0.0606, 0.1321, 0.1908], ["C", "4e", 0.0854, 0.7427, 0.9236], ["C", "4e", 0.129, 0.5976, 0.411], ["C", "4e", 0.2228, 0.6778, 0.4861], ["C", "4e", 0.4133, 0.6786, 0.6066], ["H", "4e", 0.1898, 0.1006, 0.2729], ["H", "4e", 0.2272, 0.5391, 0.0782], ["H", "4e", 0.2004, 0.5247, 0.4295], ["H", "4e", 0.2359, 0.0959, 0.7028], ["H", "4e", 0.4558, 0.7483, 0.6491], ["B", "4e", 0.0816, 0.6347, 0.9522], ["O", "4e", 0.0873, 0.2284, 0.1847], ["O", "4e", 0.1048, 0.0721, 0.6258], ["O", "4e", 0.2686, 0.6057, 0.0579], ["O", "4e", 0.4784, 0.1064, 0.839]], "relaxed_in": "r²SCAN+rVV10", "starting_structure": "a measured one from the Crystallography Open Database"}, "ground_state": {"method": "r²SCAN+rVV10", "program": "dft", "energy_above_hull_meV_per_atom": 308, "magnetic_order": "none"}, "notes_on_the_results": {"notes": ["Without the coupling, neither edge is a threefold level that lies clear of the other bands, so no split-off energy is given.", "The remaining notes are on the crystal's structure and ground state.", "Its volume ends 5% smaller than in the measured structure from which it began. The calculation leaves out thermal and zero-point expansion."]}, "run_times": {"this_property": ["r²SCAN single point, 2 runs (60 atoms): 4 s (16 k-points) and 22 s (72 k-points) on 16 vCPUs.", "r²SCAN single point with band energies, 2 runs (60 atoms, 16 k-points): 10 s (bands at 55 k-points) and 13 s (bands at 10 k-points) on 16 vCPUs.", "r²SCAN+SOC single point with band energies (60 atoms, 16 k-points, with a search for the band edges over many further k-points): 16 s on 16 vCPUs (AMD EPYC).", "Together these used 17 vCPU-minutes."]}}